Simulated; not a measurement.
{"formula": "Cd3ZnS4", "space_group": "P-43m", "property": "elastic stiffness", "method": {"name": "r²SCAN, from the stresses under strains of about 1% with the atoms relaxed, at 0 K", "program": "dft", "known_error": "In our tests of r²SCAN on semiconductors and insulators without moments, the bulk modulus was typically 6% from the measured one (167 crystals), and the shear modulus 4%, mostly too high (57)."}, "notes": ["The constants are the independent ones, in Voigt's notation.", "The first three moduli are a polycrystal's, as Hill's means of Reuss's and Voigt's bounds, and they give the sound speeds and the Debye temperature. The hydrostatic bulk modulus is a single crystal's, in the limit of zero pressure. The minimum conductivity is Cahill's estimate of what vibrations alone would carry in the same solid fully disordered, at high temperature, and isn't the crystal's.", "An elastically stable crystal can still have unstable vibrations.", "The remaining notes are on the crystal's structure and ground state.", "The gap in r²SCAN is typically 20 to 30% too narrow, by our tests."], "structure": {"cell": {"a": 5.753}, "sites": [["Cd", "3c", 0, 0.5, 0.5], ["Zn", "1a", 0, 0, 0], ["S", "4e", 0.2365, 0.2365, 0.2365]], "relaxed_in": "r²SCAN", "starting_structure": "a calculated one from the Materials Project"}, "values": {"bulk_modulus_GPa": 64.4, "shear_modulus_GPa": 20.4, "young_modulus_GPa": 55.4, "poisson_ratio": 0.36, "elastically_stable": true, "elastic_constants_GPa": {"C11": 79.9, "C12": 56.7, "C44": 29.7}, "density_g_per_cm3": 4.63, "hydrostatic_bulk_modulus_GPa": 64.4, "bulk_modulus_bounds_GPa": [64.4, 64.4], "shear_modulus_bounds_GPa": [18.3, 22.5], "universal_anisotropy_index": 1.1, "bulk_over_shear_modulus": 3.16, "young_moduli_along_x_y_z_GPa": [32.8, 32.8, 32.8], "linear_compressibilities_along_x_y_z_per_TPa": [5.17, 5.17, 5.17], "longitudinal_sound_speed_km_per_s": 4.45, "transverse_sound_speed_km_per_s": 2.1, "mean_sound_speed_km_per_s": 2.36, "debye_temperature_K": 244, "minimum_lattice_thermal_conductivity_W_per_m_K": 0.58}, "ground_state": {"method": "r²SCAN", "program": "dft", "energy_above_hull_meV_per_atom": 13, "magnetic_order": "none"}, "run_times": {"this_property": ["r²SCAN relaxation in a fixed cell for the elastic constants, 3 runs (8 atoms, 5×5×5 k-mesh): from 7 s (1 step) to 26 s (5 steps) on 4 vCPUs (AMD EPYC), summing to 56 s."]}}